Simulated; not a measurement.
{"fragment": "CH2CHCHC", "formula": "C4H4", "face": "Rh(100)", "about": "Part of a network of reactions for the thermal atomic layer deposition of Rh on itself. The slab was cut from the crystal at rev-vdW-DF2's lattice (a = 3.811 Å), and is 7.6 Å thick, with its lowest 60% of atoms held. In rev-vdW-DF2 its surface energy is 14% above that of the lowest face that was tried, (111). In rev-vdW-DF2's tests of this slab with Cl, CO and an adatom, a finer k-mesh than the energies' moved an energy of adsorption by up to 0.01 eV (0.6%), a wider cell (where the site was the same) by 0.007 eV (0.4%), and more held layers by 0.02 eV (1.1%), where the percentages are of those energies' mean size.", "method": "Plane-wave PAW DFT. rev-vdW-DF2 made the structures and vibrations, from starts that learned potentials proposed, and r²SCAN+rVV10, optB88-vdW and RPBE are single points on those structures. optB88-vdW is close kin to rev-vdW-DF2, so their agreement shows little, and RPBE has no dispersion, so it binds large fragments too weakly. A star marks what is adsorbed. Each fragment is alone in its cell on a clean face, where a film that grows is crowded and rough. Energies are electronic, with no zero-point energy unless they say so. The slab is Rh80, with its lowest 48 atoms held, in a cell of 1.16 nm² by 25 Å, with a dipole correction. Its k-mesh is 2×2 shifted for structures and 3×3 for energies, which are extrapolated from a Gaussian smearing of 0.2 eV. Each energy had a search for lower electronic states. rev-vdW-DF2's also tested for a magnet, and the other methods have spin only where it found one. Free molecules and solids were relaxed in rev-vdW-DF2 too, in cells and meshes of their own, and each method has one cutoff for them and the slab. Atoms count as bonded within 1.22 times the sum of their covalent radii plus 0.1 Å, and hollows of different stacking aren't told apart. Wavenumbers are with the slab held still, so by the reduced mass the stretch of a bond to one of its atoms is too low, by up to about half where that atom is much the lighter.", "search": "The learned potential PET-MAD relaxed 112 starts, which were made by docking it at random sites. It then tried 64 changes to the lowest. Another learned potential relaxed 144 more starts. DFT relaxed 5 of the proposed structures.", "known_errors": ["Against 9 binding energies of H, O and small molecules on Ru, Rh and Ir, derived from measurements, the mean absolute error was 0.33 eV (29% of the mean size) in rev-vdW-DF2, 0.49 (43%) in r²SCAN+rVV10, 0.33 (29%) in optB88-vdW and 0.29 (25%) in RPBE. In rev-vdW-DF2, all of them were too strong. RPBE's error is mostly that of NH₃ and two alkanes, which it binds too weakly or not at all. In rev-vdW-DF2, 7 differences between them of over 0.2 eV (0.61 on average) were 25% off, and 100% had the right sign. So rev-vdW-DF2 missed our pass mark (0.2 eV and 25%, with differences under 50% off and 85% right in sign). Trends between faces are barely tested. No measured case had a halogen, a precursor or a large ligand, or was on Mo or a compound.", "A random 75 early fragments were searched again, about three times as hard and from another seed. In rev-vdW-DF2 that found a state over 0.1 eV lower (3% of a mean formation energy) in 6 of them, by at most 0.8 eV. The larger ones among them had had about 50 to 65 starts on PET-MAD, where later ones have 112."], "first_starts_that_became_something_else_on_PET-MAD": {"CH2CCHC* + H*": 3, "CH2CHCC* + H*": 2, "CHCHCHC* + H*": 1, "CH2CHCCH*": 1}, "formation_energy_eV": {"reaction": "4 CH4(g) → CH2CHCHC* + 6 H2(g)", "rev-vdW-DF2": 3.04, "r²SCAN+rVV10": 3.27, "optB88-vdW": 3.2, "RPBE": 4.64, "range": "1.60 eV, 45% of their mean size (0.23 eV without RPBE)", "signs": "agree"}, "in_rev-vdW-DF2": {"bonded": "C to 4 Rh; C to 1 Rh (×2); C to 2 Rh; H to 1 Rh", "bonds_to_the_slab_Å": {"C1–Rh(s)": [2.05, 2.11, 2.14, 2.18], "C2–Rh(s)": [2.16], "C4–Rh(s)": [2.25], "C6–Rh(s)": [2.14, 2.4], "H8–Rh(s)": [2.0]}, "own_bonds_Å": {"C1–C2": 1.44, "C2–H3": 1.09, "C2–C4": 1.43, "C4–H5": 1.1, "C4–C6": 1.48, "C6–H7": 1.1, "C6–H8": 1.14}, "bader_charge_e": -0.52, "bader_charges_e": {"C1": -0.4, "C2": -0.06, "H3": 0.07, "C4": -0.07, "H5": 0.06, "C6": -0.18, "H7": 0.06, "H8": 0.0}, "work_function_eV": {"clean": 5.37, "with_it": 4.81}, "d_band_centre_of_the_bonded_atoms_when_clean_eV": -1.69, "largest_move_of_a_slab_atom_Å": 0.22, "wavenumbers_cm-1": "164 187 256 315 345 378 413 486 510 670 799 854 926 1000 1070 1098 1128 1295 1314 1350 2538 2930 3032 3059", "poses_and_their_eV_above_it_on_the_structures_mesh": [["C to 4 Rh; C to 1 Rh (×2); C to 2 Rh; H to 1 Rh", 0.0], ["C to 4 Rh; C to 1 Rh (×3)", 0.09], ["C to 4 Rh; C to 1 Rh (×3)", 0.33], ["C to 4 Rh; C to 1 Rh", 0.45]], "structure_Å": "C1 0.00 0.00 1.00; C2 -0.65 -0.70 2.08; H3 -0.13 -1.42 2.72; C4 -2.06 -0.47 2.16; H5 -2.68 -1.13 2.78; C6 -2.55 0.89 1.83; H7 -2.10 1.70 2.43; H8 -3.67 0.97 1.98; Rh(s) 1.29 -1.36 0.04; Rh(s) 1.28 1.31 0.08; Rh(s) -1.47 -1.40 0.21; Rh(s) -1.40 1.34 0.09; Rh(s) -4.11 1.34 0.06"}, "run_times": ["a search for a fragment's poses with the learned potential PET-MAD (88 atoms): 740 s on 16 vCPUs (Intel Xeon).", "relaxations with a learned potential, and not DFT (88 atoms): 14 s on one shared H100.", "rev-vdW-DF2 relaxation of a slab, 6 runs (80 to 88 atoms): 67 to 1,126 s each on 16 vCPUs (AMD EPYC, Intel Xeon).", "rev-vdW-DF2 single point on a slab, with a search for lower electronic states, 4 runs (80 to 88 atoms): 36 to 690 s each on 16 vCPUs (AMD EPYC).", "r²SCAN+rVV10 single point on a slab, with a search for lower electronic states, 2 runs (80 to 88 atoms): 157 to 419 s each on 16 vCPUs (AMD EPYC, Intel Xeon).", "optB88-vdW single point on a slab, with a search for lower electronic states, 2 runs (80 to 88 atoms): 122 to 129 s each on 16 vCPUs (Intel Xeon).", "RPBE single point on a slab, with a search for lower electronic states, 2 runs (80 to 88 atoms): 77 to 153 s each on 16 vCPUs (AMD EPYC, Intel Xeon).", "rev-vdW-DF2 force constants of an adsorbate by finite differences in the DFT code, 2 runs (88 atoms): 520 to 1,100 s each on 16 vCPUs (AMD EPYC, Intel Xeon)."]}